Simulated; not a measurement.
{"formula": "IrPSe", "space_group": "P2_1/c", "property": "band gap", "method": {"name": "HSE06, without phonons or spin–orbit coupling, but for the values that name the coupling", "program": "dft", "known_error": "In our tests on nine compounds of Pd, Pt or Ir without moments, none an oxide, fluoride or chloride, HSE06 missed the measured gap by 0.3 eV on average, either way."}, "notes": ["In our tests on eight semiconductors of Ru or Ir, HSE06's gaps were 0.3 eV wider than measured on average, and r²SCAN's were the nearer in six.", "HSE06's band edges were sought on its k-mesh, at points where the ground state's bands lie at or near their edges, and where its own levels pointed to a narrower gap. So a place that symmetry doesn't fix is usually taken from those bands, and is only rough.", "The change that spin–orbit coupling makes to the gap is from HSE06 made self-consistent with it.", "Coordinates of k are in the reciprocal axes of the conventional cell."], "caution": "The crystal's structure or ground state is in some doubt; see the notes after the results.", "structure": {"cell": {"a": 6.046, "b": 5.83, "c": 5.977, "beta": 102.89}, "sites": [["Ir", "4e", 0.2326, 0.0165, 0.2446], ["P", "4e", 0.1374, 0.1208, 0.8589], ["Se", "4e", 0.3442, 0.6187, 0.1601]], "relaxed_in": "r²SCAN", "starting_structure": "a calculated one from the Alexandria database"}, "values": {"band_gap_eV": 1.8, "gap_type": "indirect", "valence_top_at": "near k = (0.41, 0, −0.4)", "conduction_bottom_at": "near k = (0.54, 0.44, −0.43)", "least_direct_gap_eV": 2.21, "least_direct_gap_at": "near k = (0.5, 0.02, −0.32)", "band_gap_with_spin_orbit_eV": 1.8, "least_direct_gap_with_spin_orbit_eV": 2.19}, "ground_state": {"method": "r²SCAN", "program": "dft", "energy_above_hull_meV_per_atom": 27, "band_gap_eV": 1.28, "band_gap_with_spin_orbit_eV": 1.27, "magnetic_order": "none"}, "notes_on_the_results": {"notes": ["The remaining notes are on the crystal's structure and ground state.", "The crystal lies 27 meV per atom above another structure of this formula, one from our own calculations in space group Pca2_1."]}, "run_times": {"this_property": ["HSE06 single point with band energies, 2 runs (12 atoms): 16 s (3×3×3 k-mesh, bands at 4 k-points) and 42 s (80 k-points, bands at 6 k-points) on 16 vCPUs (AMD EPYC).", "HSE06+SOC single point with band energies (12 atoms, 3×3×3 k-mesh, bands at 4 k-points): 2.1 min on 16 vCPUs (AMD EPYC).", "Together these used 50 vCPU-minutes."]}}